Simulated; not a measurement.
{"formula": "TeSe", "space_group": "P1", "property": "point defect", "of": {"defect": "Sb on Se's site", "site": ["Se", "1a", 0.7339, 0.7725, 0.8357]}, "method": {"name": "DD-RSH-CAM supercell at one k-point, with the atoms held where r²SCAN+rVV10 left them after a search in PBEsol, and corrected for its size", "program": "VASP 6.6.1, with our DFT code for the band gap and the permittivities, and pydefect 0.10.1 for the correction", "known_error": "Four deep acceptors' levels were 0.4 to 1.2 eV deeper than measured."}, "notes": ["Charges from +3 to −1 were calculated, in a supercell of 48 atoms whose images lie 11.5 Å apart. There, at one mean-value k-point, away from Γ, VASP relaxed 17 defect structures with PBEsol, and then, with r²SCAN+rVV10, the best at each charge that the defect held. A relaxation stops, often at its first step in the second functional, once it is predicted to gain under 4 meV more in the first or 8 meV in the second, and that gain is counted. One that runs out of steps may have up to 50 meV left. The size correction (after Kumagai and Oba) uses a static permittivity of 19 to 31 by axis. Of three sites it is on the one that is lowest at a charge of −1, by 0.14 and 0.22 eV in PBEsol. Its other charges were started only there, and on another site its levels may differ.", "VASP then ran DD-RSH-CAM on four of the defect's structures and on the perfect cell, with the atoms held. Those are the states that were stable in r²SCAN or might become so, and the hybrid hasn't tested any other charge. The valence-band top is the perfect cell's highest level, moved by r²SCAN's step from its k-point to the true top, and the gap of 0.9 eV is DD-RSH-CAM's by our DFT code. These values leave out spin–orbit coupling, which narrows the ground state's gap by 0.14 eV. DD-RSH-CAM's share of exact exchange falls from 100% at short range to 5% at long range, which is the inverse of the crystal's electronic permittivity, and is half way between at 0.4 Å.", "Only the nearest neighbours are listed, so longer bonds may be left out.", "A shallow level's depth isn't the hybrid's own, since the model takes its mass and permittivity from the study in r²SCAN.", "The remaining notes are on the crystal's structure and ground state.", "Without spin–orbit coupling, a narrow gap in r²SCAN+rVV10 of a compound of Sb, Te, Hg or Tl can be too wide as well as too narrow.", "With spin–orbit coupling a gap in r²SCAN+rVV10 is usually too narrow, so it needn't be nearer the real one than the gap without."], "values": {"host_band_gap_eV": 0.89, "stable_charges": [0, -1], "transition_levels": [{"charges": "0/-1", "above_valence_band_eV": 0.0, "below_conduction_band_eV": 0.89, "kind": "shallow acceptor"}]}, "structure": {"cell": {"a": 4.314, "b": 4.361, "c": 10.986, "alpha": 89.07, "beta": 89.46, "gamma": 61.12}, "sites": [["Te", "1a", 0, 0, 0], ["Te", "1a", 0.0043, 0.9924, 0.5149], ["Te", "1a", 0.7362, 0.7229, 0.336], ["Se", "1a", 0.5047, 0.2229, 0.1666], ["Se", "1a", 0.504, 0.23, 0.6816], ["Se", "1a", 0.7339, 0.7725, 0.8357]], "relaxed_in": "r²SCAN+rVV10", "starting_structure": "a calculated one from the Materials Project"}, "ground_state": {"method": "r²SCAN+rVV10", "program": "our DFT code", "energy_above_hull_meV_per_atom": 2, "magnetic_order": "none"}, "notes_on_the_results": {"notes": ["As the Fermi level rises through the gap, the defect's charge goes from 0 to −1. (0/−1) is shallow: no deeper state of its hole was found, and a hydrogen-like model with a calculated band mass of 0.27 free-electron masses binds it by under 0.01 eV. No positive state was found to be stable in the gap (though +1 misses by under 0.01 eV).", "Counting from the valence-band top, the study from r²SCAN+rVV10's energies, in HSE06's gap of 1.0 eV, has (0/−1) shallow, under 0.01 eV from the valence-band top by a hydrogen-like model.", "At a charge of −1, it has 2 Se at 2.63 to 3.18 Å and 2 Te at 2.86 to 2.96 Å, where Se had 1 Se at 2.42 Å and 1 Te at 2.60 Å, and lies 0.3 Å off the site.", "In DD-RSH-CAM some of the charge is in a band at a charge of 0, so that state is left out.", "These further numbers aren't settled. A state at a charge of 0 isn't counted, since some of the charge is in a band. If it is counted, then by DD-RSH-CAM's own states, at +3, +1, 0 and −1, (0/−1) lies 0.01 eV inside the valence band. The energy of so spread a hole depends on the cell. At its one k-point, the perfect crystal's highest filled level lies 0.36 eV below the valence-band top, and the hole gains up to 0.09 eV by exchange with itself."]}, "run_times": {"this_property": ["Our DFT code, r²SCAN DFPT permittivity and Born charges with their ground state (6 atoms, 252 k-points, further k-points of its own for the field's response): 2.3 min on 16 vCPUs (AMD EPYC).", "Our DFT code, RPA@r²SCAN dielectric matrix at one q-point with its ground state (6 atoms, 4 k-points, 755 empty bands, 150 eV screening cutoff): 12 s on 16 vCPUs (AMD EPYC).", "Our DFT code, DD-RSH-CAM single point (6 atoms, 96 k-points): 3.1 min on 16 vCPUs (Intel Xeon).", "Our DFT code, DD-RSH-CAM's screened stand-in single point with band energies (6 atoms, 96 k-points, bands at 6 k-points): 5.6 min on 16 vCPUs (AMD EPYC).", "Our DFT code, r²SCAN single point, 2 runs (6 atoms): 10 s (50 k-points) and 26 s (252 k-points) on 4 vCPUs (Intel Xeon).", "Our DFT code, r²SCAN single point with band energies, 5 runs (6 atoms): from 14 s (140 k-points, bands at 15 k-points) to 56 s (140 k-points, bands at 370 k-points) on 4 vCPUs, summing to 2.3 min.", "Our DFT code, r²SCAN single point with band energies (6 atoms, 140 k-points, bands at 15 k-points): 5 s on 16 vCPUs (AMD EPYC).", "Our DFT code, HSE06 single point with band energies (6 atoms, 96 k-points, bands at 7 k-points): 4.0 min on 16 vCPUs (AMD EPYC).", "Our DFT code, r²SCAN DFPT Γ-point phonons, permittivity and Born charges with their ground state (6 atoms, 252 k-points, further k-points of its own for the field's response): 3.2 min on 16 vCPUs (AMD EPYC).", "pydefect, finite-size charge corrections, 21 runs: 2 to 3 s each on 4 vCPUs (AMD EPYC), summing to 49 s.", "Its runs, timed or not, include those on the perfect crystal, and the semilocal search for the defect's structures."]}}